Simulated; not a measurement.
{"property": "core-level binding energies and their shifts (XPS)", "surface": "bare Ru(0001)", "species": "SiF2 (silicon difluoride), adsorbed whole. Its Si is bonded to 3 Ru of the surface, in a hollow with an atom of the next layer beneath it.", "structure_from": "r²SCAN+rVV10 in our DFT code relaxed it, after a search with a learned potential. It's the lowest structure found in which the adsorbate stays whole, and its reactions, which may lead lower, weren't searched for. In that functional it lies at -3.29 eV from the clean slab and the free adsorbate.", "series": ["Core levels after adsorption of SiF2 on the close-packed faces of bare metals, changing the metal", "Core levels after adsorption of SiF2 on the metals, nitrides and oxides that meet in selective deposition, changing the surface", "Core levels after adsorption of SiF2 on Ru(0001), changing how the surface is ended"], "slab": "The slab was cut from the bulk crystal, with 4 atomic layers. The lowest 2 are held at the bulk's places. Here its cell has 64 Ru, Si and 2 F in all, on 1.01 nm², which makes 0.99 of the added species per nm².", "definition": "A binding energy is the energy that takes one electron out of that atom's core shell, with the other electrons relaxed and the nuclei held, as in the main line of an X-ray photoelectron spectrum (XPS). It counts from the Fermi level. For a shift from a gas, the clean face's work function is added. A shift is this line less the other, so that a positive one is a higher binding energy. Its initial-state part is the change in the depth of the shell's Kohn–Sham level without a hole, and its final-state part is the rest, which is negative where the hole is better screened. Satellites, multiplets and vibrations are left out.", "method": "Plane-wave PAW DFT in VASP 6.6.1, in r²SCAN, RPBE and PBEsol, all on that one structure, with a cutoff of 450 eV, real-space projectors, Gaussian smearing of 0.15 eV, a shifted 3×3 mesh, and the Coulomb kernel cut off across the vacuum. The PAW files are Ru, Si_GW and F. Each energy is the difference of two self-consistent total energies, with and without the hole (ΔSCF). The hole is spherical and has no spin, and the rest of the core is frozen. The runs have no spin. The electron goes to the Fermi level. Our own classical correction, for a charge and its mirror image with the calculated dipole, takes out the repulsion of the hole's periodic images. Charges are Bader's, from critic2, and count the hole's own. They're only a rough guide to a shift, since a hole makes its atom's basin swell, and the border between two atoms of one element moves easily. So a species' gain of Bader electrons overstates what the hole draws from the slab, most of all where its atom is bonded to the surface. A bond here is a distance within about 0.4 Å of the sum of two covalent radii.", "scale": "The calculation gives only differences, so each functional is made to match one measured line of each element, which no shift depends on: Si 2p3/2 at 107.1 eV in SiH4 gas (our estimate from the 107.3 eV that Ozaki et al., 2016 give for Si 2p, which we take for the doublet's centre); F 1s at 694.31 eV in HF gas (as given by Beach, 1985); Ru 3d5/2 at 280 eV from the Fermi level in ruthenium (as given by the X-Ray Data Booklet).", "known_errors": "Our lab check was on faces of metals, clean and with atoms or small molecules. r²SCAN missed 19 measured shifts of the substrate's own top atoms by 0.07 eV on average, or 20% of their mean size (RPBE by 0.06 eV and PBEsol by 0.06 eV), and by 0.1 at most, and had the right sign in 15 of the 15 of 0.2 eV or more. It missed 34 binding energies by 0.20 eV on average, or 0.05% (RPBE by 0.26 eV and PBEsol by 0.27 eV), and by 0.7 at most. In a change of those from one species or surface to another it missed by 0.29 eV, or 23% of the changes' mean size. That met our own marks. It had no case like this one, with such a species on this sort of substrate, so these values' errors may be larger. On the molecules by which we chose the PAW files, r²SCAN's shifts differed on average from those of all-electron PySCF, whose whole core relaxes, by 0.18 eV for Si (7%; 6 molecules; 0.11 eV in the final-state part alone), 0.03 eV for F (3%; 8 molecules; 0.01 eV in the final-state part alone) and 0.34 eV for Ru (5%; 3 molecules; 0.07 eV in the final-state part alone). In tests on Al, Cu or Ru, a line moved by 0.02 eV on average and 0.07 at most with the holes twice as far apart, at the same coverage (6 holes, in PBEsol); by 0.01 eV on average and 0.02 at most with a finer k-mesh (6 holes, in PBEsol); by 0.04 eV on average and 0.14 at most with a cutoff of 600 eV and exact projectors (6 holes, in r²SCAN). At the top of a tall species the holes' distance moved one by 0.11 eV. No thicker slab of a metal was tested. No shift of a surface species from a free molecule was checked against measurements, and such a one also has the error of the face's vacuum level. The lines are for this coverage, and include the field of the species in the other cells. In three PBEsol tests outside metals, a quarter of the coverage moved a line by 0.14 to 0.37 eV, or 14 to 27% of the species' change to the vacuum level. A line also depends on its structure: bonds 0.02 Å shorter moved one molecule's Hf 4f by 0.22 eV.", "substrate": {"about": "Its own lines are of a hole in a supercell of 96 atoms of the bulk crystal, at the slab's calculated lattice. The scales' crystals have lattices of their own, so even a pure metal's line can differ a little from the one that sets its scale.", "binding_energy_eV": {"Ru 3d5/2": {"r²SCAN": 279.99, "RPBE": 280.0, "PBEsol": 279.99}}, "clean_face's_work_function_eV": {"r²SCAN": 5.05, "RPBE": 4.87, "PBEsol": 5.17}, "work_function_with_the_species_in_r²SCAN_eV": 5.5}, "lines": [{"line": "Si 2p3/2", "atom": "Si1", "which_is": "Si in SiF2, bonded to 2 F, and to 3 Ru of the surface", "atoms_like_it_with_itself": 1, "bond_lengths_ang": {"F": [1.59, 1.62], "surface Ru": [2.36, 2.37, 2.83]}, "height_over_the_clean_face's_outermost_heavy_atom_ang": 1.9, "binding_energy_eV": {"r²SCAN": 100.38, "RPBE": 100.38, "PBEsol": 100.41}, "shifts": [{"from": "free SiF2's Si bonded to 2 F", "eV": {"r²SCAN": -4.78, "RPBE": -4.79, "PBEsol": -4.6}, "initial-state_part_in_r²SCAN_eV": -0.26, "final-state_part_in_r²SCAN_eV": -4.52}], "in_r²SCAN": {"bader_charge_without_and_with_the_hole_e": [1.94, 1.36], "species'_gain_of_bader_electrons_with_the_hole": 1.43, "correction_for_the_hole's_images_already_included_eV": 0.0}}, {"line": "F 1s", "atom": "F2", "which_is": "F in SiF2, bonded to Si", "atoms_like_it_with_itself": 2, "bond_lengths_ang": {"Si": [1.59]}, "height_over_the_clean_face's_outermost_heavy_atom_ang": 3.2, "binding_energy_eV": {"r²SCAN": 685.13, "RPBE": 685.1, "PBEsol": 685.1}, "shifts": [{"from": "free SiF2's F bonded to Si", "eV": {"r²SCAN": -3.04, "RPBE": -3.09, "PBEsol": -2.93}, "initial-state_part_in_r²SCAN_eV": -0.43, "final-state_part_in_r²SCAN_eV": -2.61}], "in_r²SCAN": {"bader_charge_without_and_with_the_hole_e": [-0.85, -0.07], "species'_gain_of_bader_electrons_with_the_hole": 0.81, "range_of_the_like_atoms'_initial-state_shifts_from_this_one_eV": [0.0, 0.23], "correction_for_the_hole's_images_already_included_eV": -0.08}}, {"line": "Ru 3d5/2", "atom": "Ru3", "which_is": "surface Ru bonded to 9 Ru, and to Si of the species", "atoms_like_it_with_itself": 3, "bond_lengths_ang": {"Ru": "2.61 to 2.80", "species Si": [2.36]}, "height_over_the_clean_face's_outermost_heavy_atom_ang": 0.0, "binding_energy_eV": {"r²SCAN": 279.58, "RPBE": 279.59, "PBEsol": 279.58}, "shifts": [{"from": "the substrate's own line", "eV": {"r²SCAN": -0.41, "RPBE": -0.41, "PBEsol": -0.41}, "initial-state_part_in_r²SCAN_eV": -0.42, "final-state_part_in_r²SCAN_eV": 0.01}], "in_r²SCAN": {"bader_charge_without_and_with_the_hole_e": [-0.29, -0.56], "range_of_the_like_atoms'_initial-state_shifts_from_this_one_eV": [0.0, 0.18], "correction_for_the_hole's_images_already_included_eV": 0.0}}], "agreement_of_the_functionals": {"shifts_whose_sign_they_agree_on": 3, "shifts_whose_sign_they_disagree_on": 0, "their_mean_span": "0.11 eV, or 4% of the shifts' mean size"}, "clean_face's_top_atoms'_binding_energies_in_r²SCAN_eV": ["Ru bonded to 9 Ru, 0.0 Å deep: 279.65", "Ru bonded to 12 Ru, 2.0 Å deep: 280.16"], "structure": {"about": "In Å, with z along the outward normal. The atoms with lines are numbered, and the rest of the species and the slab's nearest atoms follow.", "cell_ang": [[10.788, 0.0, 0.0], [-5.394, 9.343, 0.0], [0.0, 0.0, 20.0]], "atoms": ["Si1 0.00 0.00 0.00", "F2 0.00 -0.95 1.27", "Ru3 1.40 -0.29 -1.89", "F 0.00 1.46 0.71", "Ru -1.40 -0.29 -1.88", "Ru 2.70 0.51 -4.00", "Ru 1.34 -1.84 -3.99", "Ru 0.00 0.50 -3.97", "Ru 4.03 -0.28 -1.93", "Ru 2.69 -2.60 -1.93", "Ru 0.00 2.10 -1.90", "Ru 2.71 2.07 -1.93", "Ru 0.00 -2.62 -1.92"]}, "run_times": ["the ground state of a slab in VASP, in PBEsol and then RPBE and then r²SCAN (67 atoms): 1,547 s on 16 vCPUs (AMD EPYC).", "a core hole of a slab in VASP, in PBEsol and then RPBE and then r²SCAN, 3 runs (67 atoms): 1,034 to 1,742 s each on 16 vCPUs (AMD EPYC)."]}